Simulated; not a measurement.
{"formula": "NiPt2Cu5", "space_group": "Pbam", "property": "plasma frequency and Fermi velocity", "method": {"name": "r²SCAN", "program": "The DFT code and BoltzTraP2 26.3.1", "known_error": "In our tests on 28 metals, its plasma frequencies missed the measured ones by 13% in the median and were mostly too high, most of all in the magnets Fe and FeSn, at 1.7 and 2.6 times the measured."}, "notes": ["BoltzTraP2 interpolated the bands from 3276 irreducible k-points. The sums over the Fermi surface are at 300 K, without spin–orbit coupling. The plasma frequency is Drude's, unscreened. All electrons are taken to have one mean free path λ, which isn't calculated. Correlations that make electrons heavier are left out.", "These are the figures of the magnetic order that is given, and can change much with that order.", "The remaining notes are on the crystal's structure and ground state.", "r²SCAN can give a metal moments that are too large, or that the real one lacks, and can choose the wrong order."], "caution": "The crystal's structure or ground state is in some doubt; see the notes after the results.", "values": {"plasma_frequency_eV": 5.32, "rms_fermi_velocity_1e5_m_per_s": 5.35, "resistivity_times_mean_free_path_1e-16_ohm_m2": 11.0, "lowest_plasma_frequency_eV": 5.03, "highest_plasma_frequency_eV": 5.46, "resistivity_times_mean_free_path_along_best_axis_1e-16_ohm_m2": 10.2, "resistivity_times_mean_free_path_along_worst_axis_1e-16_ohm_m2": 11.5, "spin_polarisation_of_current_percent": 46}, "structure": {"cell": {"a": 5.198, "b": 10.409, "c": 3.667}, "sites": [["Ni", "2a", 0, 0, 0], ["Pt", "4h", 0.2474, 0.124, 0.5], ["Cu", "2c", 0, 0.5, 0], ["Cu", "4g", 0.0012, 0.7512, 0], ["Cu", "4h", 0.2484, 0.3747, 0.5]], "relaxed_in": "r²SCAN", "starting_structure": "a calculated one from the Alexandria database"}, "ground_state": {"method": "r²SCAN", "program": "dft", "energy_above_hull_meV_per_atom": 28, "magnetic_order": "ferromagnetic", "kind_of_order_is_decided_in_this_method": false}, "notes_on_the_results": {"notes": ["The plasma frequency is 5.46 eV along a, 5.45 along b and 5.03 along c, with a root mean square of 5.32.", "The resistivity times λ is 10.2 × 10⁻¹⁶ Ω m² along a, 11.4 along b and 11.5 along c, with a harmonic mean of 11.0.", "The mean plasma frequency is 4.54 eV for the majority spin and 2.76 eV for the minority spin, which add in squares. In these sums the two spins have 0.19 and 0.28 states per eV and atom, with root-mean-square velocities of 7.14 and 3.62 × 10⁵ m/s. With one relaxation time, the current's spin polarisation is 46%, in favour of the majority spin.", "The remaining notes are on the crystal's structure and ground state.", "The magnetic order is undecided, since the lowest states are too close to rank with confidence."]}, "run_times": {"this_property": ["r²SCAN single point with band energies, 30 runs (16 atoms, 448 k-points, spin-polarised): from 38 s to 3.7 min (both of those: bands at 160 k-points) on 16 vCPUs, summing to 50 min.", "BoltzTraP2, band interpolation and Boltzmann transport, 4 runs (16 atoms, 24 bands): from 21 s (80 irreducible k-points) to 33 s (1,190 irreducible k-points) on 4 vCPUs (AMD EPYC), summing to 1.8 min.", "BoltzTraP2, band interpolation and Boltzmann transport (16 atoms, 25 bands, 3,276 irreducible k-points): 58 s on 32 vCPUs (Intel Xeon).", "Together these used 14 vCPU-hours."]}}